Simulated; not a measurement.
{"formula": "MgMnTe2", "space_group": "P-4m2", "property": "Bader charges", "method": {"name": "r²SCAN+rVV10, with Bader's analysis of the density", "program": "our DFT code", "known_error": "In our tests on over 100 crystals, our DFT code's and VASP's mean charges of an element differed by 0.01 e in the median, and by about 0.3 e at most, in perchlorates, where our DFT code's match a calculation with all the electrons."}, "notes": ["A Bader charge is not an oxidation state: in a salt it's usually smaller, and in an alloy it also counts how the atoms share the space.", "Our own script averages the atoms' charges, and gives any maximum of the density on a bond between two like atoms of a non-metal or metalloid to those atoms.", "The values leave out spin–orbit coupling.", "The remaining notes are on the crystal's structure and ground state.", "Without a U, the gap in r²SCAN+rVV10 of a compound with moments on an open d shell can be several times too narrow.", "With spin–orbit coupling a gap in r²SCAN+rVV10 is usually too narrow, so it needn't be nearer the real one than the gap without.", "r²SCAN+rVV10 can choose the wrong magnetic order, or give one to a crystal that really has none."], "values": {"mean_charges_e": {"Mg": 1.6, "Mn": 0.98, "Te": -1.29}, "mean_basin_volumes_Å3": {"Mg": 7.6, "Mn": 17.3, "Te": 51.8}}, "structure": {"cell": {"a": 4.495, "c": 6.363}, "sites": [["Mg", "1a", 0, 0, 0], ["Mn", "1c", 0.5, 0.5, 0.5], ["Te", "2g", 0, 0.5, 0.2576]], "relaxed_in": "r²SCAN+rVV10", "starting_structure": "a calculated one from the Materials Project"}, "ground_state": {"method": "r²SCAN+rVV10", "program": "our DFT code", "energy_above_hull_meV_per_atom": 19, "magnetic_order": "antiferromagnetic"}, "run_times": {"this_property": ["Our DFT code, r²SCAN+rVV10 single point with Bader charges (8 atoms, 147 k-points, spin-polarised): 44 s on 4 vCPUs (AMD EPYC)."]}}